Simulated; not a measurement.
{"formula": "MnTiO3", "space_group": "Pnma", "property": "magnetic ordering temperature, exchange couplings and magnons", "method": {"name": "r²SCAN+U (U = 1.7 eV on Mn and 1.4 eV on Ti) fit to collinear orders' energies, with a classical Monte Carlo", "program": "The DFT code and UppASD 6.0.2", "known_error": "On oxides and fluorides with a U it was mostly too low, and came within a quarter of the measured ordering temperature for 7 of 9 in our first test but only 1 of 11 in a second, where it gave 0.1 to 2 times the measured one, and it was far too high for a ferromagnetic iodide."}, "notes": ["These values belong to the calculated collinear order, which may well not be the real one, and another order would have others.", "The couplings are from the energies of collinear orders, with the relaxed crystal held. 20 runs were made, in cells of up to 40 atoms. The k-meshes have 27 to 54 points.", "The model leaves out anisotropy, which can hold a collinear order against a small gain.", "The Curie–Weiss temperature is much rougher than an ordering temperature, and can have the wrong sign where couplings compete.", "A coupling's neighbours are the number of such pairs that an atom of its first site has, on average.", "With the same couplings, quantum spins S would have mean-field and Curie–Weiss temperatures (S + 1)/S times as large as these classical ones.", "With a U the couplings and magnons may still be too strong. Classical spins order too low, which can hide that in the temperature.", "The remaining notes are on the crystal's structure and ground state.", "A real form can lie above another if it is made at high pressure or temperature. DFT can also misrank two forms, as r²SCAN puts rutile above anatase, and hcp Co above bcc.", "In our tests on oxides of divalent Mn or Ni, the gap in r²SCAN with a U was mostly too narrow, by up to 1.8 eV.", "r²SCAN+U can choose the wrong magnetic order, or give one to a crystal that really has none."], "caution": "Some of these results are doubtful; see the notes after them.", "structure": {"cell": {"a": 5.35, "b": 7.494, "c": 5.158}, "sites": [["Mn", "4c", 0.0527, 0.25, 0.4874], ["Ti", "4a", 0, 0, 0], ["O", "4c", 0.4545, 0.25, 0.6146], ["O", "8d", 0.1946, 0.5602, 0.6904]], "relaxed_in": "r²SCAN+U (U = 1.7 eV on Mn and 1.4 eV on Ti)", "starting_structure": "a calculated one from the Materials Project"}, "values": {"neel_temperature_K": null, "mean_field_temperature_K": null, "curie_weiss_temperature_K": -101, "model_keeps_the_order": false, "magnon_bandwidth_meV": null, "mean_spins_with_what_they_induce_μB": {"Mn": 5.0}, "chief_couplings": [{"pair": "Mn–Mn", "distance_Å": 3.63, "neighbours": 2, "spins": "opposed", "J_meV": -0.76}, {"pair": "Mn–Mn", "distance_Å": 3.79, "neighbours": 2, "spins": "parallel", "J_meV": -1.28}, {"pair": "Mn–Mn", "distance_Å": 3.81, "neighbours": 2, "spins": "opposed", "J_meV": -2.84}, {"pair": "Mn–Mn", "distance_Å": 5.02, "neighbours": 4, "spins": "opposed", "J_meV": -3.04}, {"pair": "Mn–Mn", "distance_Å": 5.16, "neighbours": 2, "spins": "parallel", "J_meV": -0.81}, {"pair": "Mn–Mn", "distance_Å": 5.35, "neighbours": 2, "spins": "parallel", "J_meV": -0.93}, {"pair": "Mn–Mn", "distance_Å": 5.58, "neighbours": 4, "spins": "opposed", "J_meV": -0.05}, {"pair": "Mn–Mn", "distance_Å": 6.08, "neighbours": 2, "spins": "parallel", "J_meV": -0.18}, {"pair": "Mn–Mn", "distance_Å": 7.49, "neighbours": 2, "spins": "parallel", "J_meV": -0.12}]}, "measured": ["Measured on MnTiO3 (I, R-3): Curie-Weiss temperature -210 K (magnetic susceptibility).", "Measured on MnTiO3 (MnTiO3 II (corundum structure)): Curie-Weiss temperature -175 K (powder, magnetic susceptibility)."], "ground_state": {"method": "r²SCAN+U", "program": "dft", "energy_above_hull_meV_per_atom": 51, "magnetic_order": "antiferromagnetic"}, "notes_on_the_results": {"notes": ["They are fitted to E = −Σ J e·e over pairs of unit vectors, so a positive J favours parallel spins. There are 11 couplings, out to 7.5 Å, which take in those of longer bonds. Of the couplings, 2 are too small to tell from none, and taken as none. The fit has no separate term for 3 bonds within that reach. The fit misses the energies by 0.10 meV per spin, where those energies span 20 meV per spin. With only 7 of the couplings it misses by 0.25, so the others may be standing in for something else, and the results are rough.", "All of one atom's couplings add up to: Mn +12.9 meV. In such a sum each counts as positive where it favours this order. In the model, parallel spins lie 20 meV per spin above this order, with the structure held.", "Cooled in UppASD, the model ends in a spiral or canted state, 0.28 meV per spin below this order. That gain is 4.2% of the cooled state's energy. In that state the Mn–Mn pairs at 3.81 Å that are opposed in this order have a mean cosine of −0.59, and the Mn–Mn pairs at 5.35 Å that are parallel in this order have a mean cosine of −0.31.", "In a classical Monte Carlo (UppASD) the cooled state orders at 30 K, against 52 K in mean field. Since that state isn't the collinear order that was calculated, neither of its temperatures is given as a value.", "The remaining notes are on the crystal's structure and ground state.", "The crystal lies 51 meV per atom above another structure of this formula, a measured one (COD 9007384) in space group R-3."]}, "run_times": {"this_property": ["r²SCAN+U single point, 4 runs (20 atoms, 54 k-points, spin-polarised): 17 to 34 s each on 4 vCPUs (AMD EPYC), summing to 1.7 min.", "r²SCAN+U single point, 16 runs (40 atoms, spin-polarised): from 12 s (3×3×3 k-mesh) to 29 s (45 k-points) on 16 vCPUs (AMD EPYC), summing to 5.0 min.", "UppASD, classical Heisenberg Monte Carlo temperature scan with the model's ground state (4 spins and 44 couplings per cell, supercells of some thousands of spins): 38 s on 16 vCPUs (AMD EPYC).", "Together these used 96 vCPU-minutes."]}}